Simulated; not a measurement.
{"series": "Core levels after adsorption of compounds of Hf on amorphous HfO₂ with 6.7 OH per nm²", "what_changes": "the ligands", "about": "These values are gathered from the members' own records, and the series may have further members that aren't given here. A pair of members is compared in the methods that have both. The methods disagree on it if two put it in opposite orders, each by more than any stated margin, and it's otherwise too close to tell if one is within that margin. Signs are counted likewise. A percentage is null where the mean size is within the margin. Agreement between methods doesn't show that they're right.", "quantities": [{"quantity": "Hf 4f7/2 binding energy from the clean face's vacuum level, in eV", "methods_and_checks": ["Plane-wave PAW DFT in VASP 6.6.1, as the difference of total energies with and without a core hole, corrected on a surface for the hole's periodic images. Each functional takes the same structure, which r²SCAN+rVV10 in our DFT code relaxed, mostly from a learned potential's proposal. Each element's binding energies are tied to one measured line, so the functionals' agreement on their size shows little, and it's their changes between members that test them. The runs have a frozen core, and on our test molecules r²SCAN's 2p shifts of Al, Si, P and S were on average 6 to 7% larger than all-electron PySCF's, by up to 0.6 eV, and some metals' were off by as large a share or more. A small shift whose initial- and final-state parts nearly cancel can be off by a larger one. A member with unlike atoms of an element gives the sort that its note names. Unless the quantity names an element, that atom can be of another element from one member to the next, as the one that binds comes first. Outside metals each face has its own zero, its vacuum level, so a change of binding energy between faces includes that of their potentials, and spectra wouldn't show it as it stands. Members can differ in their site and coverage, and their own records have the known errors."], "members": [{"member": "HfF4", "note": "4f7/2 of Hf in HfF4, bonded to 4 F, and to 3 O of the surface; its sort is unchecked against measurements", "r²SCAN": 21.96, "HSE06": 22.01, "PBEsol": 21.53}, {"member": "HfCl4", "note": "4f7/2 of Hf in HfCl4, bonded to 4 Cl, and to 2 O of the surface; its sort is unchecked against measurements", "r²SCAN": 21.77, "HSE06": 21.8, "PBEsol": 21.31}, {"member": "HfBr4", "note": "4f7/2 of Hf in HfBr4, bonded to 4 Br, and to 2 O of the surface; its sort is unchecked against measurements", "r²SCAN": 21.62, "HSE06": 21.66, "PBEsol": 21.17}, {"member": "HfI4", "note": "4f7/2 of Hf in HfI4, bonded to 4 I, and to 2 O of the surface; its sort is unchecked against measurements", "r²SCAN": 21.39, "HSE06": 21.46, "PBEsol": 20.98}, {"member": "Hf(OMe)4", "note": "4f7/2 of Hf in Hf(OMe)4, bonded to 4 O, and to 3 O of the surface; its sort is unchecked against measurements", "r²SCAN": 21.28, "HSE06": 21.32, "PBEsol": 20.87}, {"member": "Hf(NMe2)4", "note": "4f7/2 of Hf in Hf(NMe2)4, bonded to 4 N, and to O of the surface; its sort is unchecked against measurements", "r²SCAN": 20.08, "HSE06": 20.11, "PBEsol": 19.75}, {"member": "HfCp(NMe2)3", "note": "4f7/2 of Hf in HfCp(NMe2)3, bonded to 3 N and 5 C, and to O of the surface; its sort is unchecked against measurements", "r²SCAN": 20.61, "HSE06": 20.62, "PBEsol": 20.25}], "agreement": {"margin": 0.1, "all methods": {"on_each_member's_sign": {"agree": 7, "disagree": 0}, "on_each_pair's_order": {"agree": 21, "disagree": 0}}, "HSE06 against r²SCAN": {"on_each_member's_sign": {"agree": 7, "disagree": 0}, "on_each_pair's_order": {"agree": 21, "disagree": 0}, "mean_difference": 0.0386, "mean_absolute_difference_as_percent_of_the_mean_size": 0.2, "mean_absolute_difference_in_changes_between_members_as_percent_of_their_mean_size": 2.8}, "PBEsol against r²SCAN": {"on_each_member's_sign": {"agree": 7, "disagree": 0}, "on_each_pair's_order": {"agree": 21, "disagree": 0}, "mean_difference": -0.407, "mean_absolute_difference_as_percent_of_the_mean_size": 1.9, "mean_absolute_difference_in_changes_between_members_as_percent_of_their_mean_size": 7.1}}}, {"quantity": "shift of the named atom's line from the free molecule's, in eV", "methods_and_checks": ["Plane-wave PAW DFT in VASP 6.6.1, as the difference of total energies with and without a core hole, corrected on a surface for the hole's periodic images. Each functional takes the same structure, which r²SCAN+rVV10 in our DFT code relaxed, mostly from a learned potential's proposal. Each element's binding energies are tied to one measured line, so the functionals' agreement on their size shows little, and it's their changes between members that test them. The runs have a frozen core, and on our test molecules r²SCAN's 2p shifts of Al, Si, P and S were on average 6 to 7% larger than all-electron PySCF's, by up to 0.6 eV, and some metals' were off by as large a share or more. A small shift whose initial- and final-state parts nearly cancel can be off by a larger one. A member with unlike atoms of an element gives the sort that its note names. Unless the quantity names an element, that atom can be of another element from one member to the next, as the one that binds comes first. Outside metals each face has its own zero, its vacuum level, so a change of binding energy between faces includes that of their potentials, and spectra wouldn't show it as it stands. Members can differ in their site and coverage, and their own records have the known errors."], "members": [{"member": "HfF4", "note": "4f7/2 of Hf in HfF4, bonded to 4 F, and to 3 O of the surface; counted from free HfF4's Hf bonded to 4 F; its sort is unchecked against measurements", "r²SCAN": -3.25, "HSE06": -3.27, "PBEsol": -3.33}, {"member": "HfCl4", "note": "4f7/2 of Hf in HfCl4, bonded to 4 Cl, and to 2 O of the surface; counted from free HfCl4's Hf bonded to 4 Cl; its sort is unchecked against measurements", "r²SCAN": -2.5, "HSE06": -2.46, "PBEsol": -2.58}, {"member": "HfBr4", "note": "4f7/2 of Hf in HfBr4, bonded to 4 Br, and to 2 O of the surface; counted from free HfBr4's Hf bonded to 4 Br; its sort is unchecked against measurements", "r²SCAN": -2.26, "HSE06": -2.22, "PBEsol": -2.33}, {"member": "HfI4", "note": "4f7/2 of Hf in HfI4, bonded to 4 I, and to 2 O of the surface; counted from free HfI4's Hf bonded to 4 I; its sort is unchecked against measurements", "r²SCAN": -1.9, "HSE06": -1.88, "PBEsol": -1.98}, {"member": "Hf(OMe)4", "note": "4f7/2 of Hf in Hf(OMe)4, bonded to 4 O, and to 3 O of the surface; counted from free Hf(OMe)4's Hf bonded to 4 O; its sort is unchecked against measurements", "r²SCAN": -0.25, "HSE06": -0.23, "PBEsol": -0.33}, {"member": "Hf(NMe2)4", "note": "4f7/2 of Hf in Hf(NMe2)4, bonded to 4 N, and to O of the surface; counted from free Hf(NMe2)4's Hf bonded to 4 N; its sort is unchecked against measurements", "r²SCAN": -0.11, "HSE06": -0.07, "PBEsol": -0.17}, {"member": "HfCp(NMe2)3", "note": "4f7/2 of Hf in HfCp(NMe2)3, bonded to 3 N and 5 C, and to O of the surface; counted from free HfCp(NMe2)3's Hf bonded to 3 N and 5 C; its sort is unchecked against measurements", "r²SCAN": 0.17, "HSE06": 0.23, "PBEsol": 0.08}], "agreement": {"margin": 0.1, "all methods": {"on_each_member's_sign": {"agree": 5, "disagree": 0, "too_close_to_tell": 2}, "on_each_pair's_order": {"agree": 21, "disagree": 0}}, "HSE06 against r²SCAN": {"on_each_member's_sign": {"agree": 6, "disagree": 0, "too_close_to_tell": 1}, "on_each_pair's_order": {"agree": 21, "disagree": 0}, "mean_difference": 0.0286, "mean_absolute_difference_as_percent_of_the_mean_size": 2.3, "mean_absolute_difference_in_changes_between_members_as_percent_of_their_mean_size": 1.8}, "PBEsol against r²SCAN": {"on_each_member's_sign": {"agree": 6, "disagree": 0, "too_close_to_tell": 1}, "on_each_pair's_order": {"agree": 21, "disagree": 0}, "mean_difference": -0.0771, "mean_absolute_difference_as_percent_of_the_mean_size": 5.2, "mean_absolute_difference_in_changes_between_members_as_percent_of_their_mean_size": 0.6}}}, {"quantity": "shift from the substrate's own line, of a surface atom that the species has changed, in eV", "methods_and_checks": ["Plane-wave PAW DFT in VASP 6.6.1, as the difference of total energies with and without a core hole, corrected on a surface for the hole's periodic images. Each functional takes the same structure, which r²SCAN+rVV10 in our DFT code relaxed, mostly from a learned potential's proposal. Each element's binding energies are tied to one measured line, so the functionals' agreement on their size shows little, and it's their changes between members that test them. The runs have a frozen core, and on our test molecules r²SCAN's 2p shifts of Al, Si, P and S were on average 6 to 7% larger than all-electron PySCF's, by up to 0.6 eV, and some metals' were off by as large a share or more. A small shift whose initial- and final-state parts nearly cancel can be off by a larger one. A member with unlike atoms of an element gives the sort that its note names. Unless the quantity names an element, that atom can be of another element from one member to the next, as the one that binds comes first. Outside metals each face has its own zero, its vacuum level, so a change of binding energy between faces includes that of their potentials, and spectra wouldn't show it as it stands. Members can differ in their site and coverage, and their own records have the known errors."], "members": [{"member": "HfF4", "note": "1s of surface O bonded to 3 Hf, and to Hf of the species; its sort is unchecked against measurements", "r²SCAN": 0.62, "HSE06": 0.65, "PBEsol": 0.56}, {"member": "HfCl4", "note": "4f7/2 of surface Hf bonded to 6 O, and to Cl of the species; its sort is unchecked against measurements", "r²SCAN": 0.56, "HSE06": 0.59, "PBEsol": 0.5}, {"member": "HfBr4", "note": "4f7/2 of surface Hf bonded to 6 O, and to Br of the species; its sort is unchecked against measurements", "r²SCAN": 0.49, "HSE06": 0.52, "PBEsol": 0.43}, {"member": "HfI4", "note": "4f7/2 of surface Hf bonded to 6 O, and to I of the species; its sort is unchecked against measurements", "r²SCAN": 0.4, "HSE06": 0.44, "PBEsol": 0.34}, {"member": "Hf(OMe)4", "note": "1s of surface O bonded to 3 Hf, and to Hf of the species; its sort is unchecked against measurements", "r²SCAN": 0.4, "HSE06": 0.42, "PBEsol": 0.36}, {"member": "Hf(NMe2)4", "note": "4f7/2 of surface Hf bonded to 6 O, and to N of the species; its sort is unchecked against measurements", "r²SCAN": 0.56, "HSE06": 0.64, "PBEsol": 0.48}, {"member": "HfCp(NMe2)3", "note": "4f7/2 of surface Hf bonded to 6 O, and to N of the species; its sort is unchecked against measurements", "r²SCAN": 0.5, "HSE06": 0.57, "PBEsol": 0.43}], "agreement": {"margin": 0.1, "all methods": {"on_each_member's_sign": {"agree": 7, "disagree": 0}, "on_each_pair's_order": {"agree": 7, "disagree": 0, "too_close_to_tell": 14}}, "HSE06 against r²SCAN": {"on_each_member's_sign": {"agree": 7, "disagree": 0}, "on_each_pair's_order": {"agree": 7, "disagree": 0, "too_close_to_tell": 14}, "mean_difference": 0.0429, "mean_absolute_difference_as_percent_of_the_mean_size": 8.5, "mean_absolute_difference_in_changes_between_members_as_percent_of_their_mean_size": null}, "PBEsol against r²SCAN": {"on_each_member's_sign": {"agree": 7, "disagree": 0}, "on_each_pair's_order": {"agree": 8, "disagree": 0, "too_close_to_tell": 13}, "mean_difference": -0.0614, "mean_absolute_difference_as_percent_of_the_mean_size": 12.2, "mean_absolute_difference_in_changes_between_members_as_percent_of_their_mean_size": null}}}, {"quantity": "C 1s binding energy from the clean face's vacuum level, in eV", "methods_and_checks": ["Plane-wave PAW DFT in VASP 6.6.1, as the difference of total energies with and without a core hole, corrected on a surface for the hole's periodic images. Each functional takes the same structure, which r²SCAN+rVV10 in our DFT code relaxed, mostly from a learned potential's proposal. Each element's binding energies are tied to one measured line, so the functionals' agreement on their size shows little, and it's their changes between members that test them. The runs have a frozen core, and on our test molecules r²SCAN's 2p shifts of Al, Si, P and S were on average 6 to 7% larger than all-electron PySCF's, by up to 0.6 eV, and some metals' were off by as large a share or more. A small shift whose initial- and final-state parts nearly cancel can be off by a larger one. A member with unlike atoms of an element gives the sort that its note names. Unless the quantity names an element, that atom can be of another element from one member to the next, as the one that binds comes first. Outside metals each face has its own zero, its vacuum level, so a change of binding energy between faces includes that of their potentials, and spectra wouldn't show it as it stands. Members can differ in their site and coverage, and their own records have the known errors."], "members": [{"member": "Hf(OMe)4", "note": "1s of C in Hf(OMe)4, bonded to 3 H and O; its sort is unchecked against measurements", "r²SCAN": 290.65, "HSE06": 290.69, "PBEsol": 290.56}, {"member": "Hf(NMe2)4", "note": "1s of C in Hf(NMe2)4, bonded to 3 H and N; its sort is unchecked against measurements", "r²SCAN": 290.29, "HSE06": 290.36, "PBEsol": 290.25}, {"member": "HfCp(NMe2)3", "note": "1s of C in HfCp(NMe2)3, bonded to 3 H and N; its sort is unchecked against measurements", "r²SCAN": 290.18, "HSE06": 290.24, "PBEsol": 290.14}], "agreement": {"margin": 0.1, "all methods": {"on_each_member's_sign": {"agree": 3, "disagree": 0}, "on_each_pair's_order": {"agree": 3, "disagree": 0}}, "HSE06 against r²SCAN": {"on_each_member's_sign": {"agree": 3, "disagree": 0}, "on_each_pair's_order": {"agree": 3, "disagree": 0}, "mean_difference": 0.0567, "mean_absolute_difference_as_percent_of_the_mean_size": 0.0, "mean_absolute_difference_in_changes_between_members_as_percent_of_their_mean_size": 6.4}, "PBEsol against r²SCAN": {"on_each_member's_sign": {"agree": 3, "disagree": 0}, "on_each_pair's_order": {"agree": 3, "disagree": 0}, "mean_difference": -0.0567, "mean_absolute_difference_as_percent_of_the_mean_size": 0.0, "mean_absolute_difference_in_changes_between_members_as_percent_of_their_mean_size": 10.6}}}, {"quantity": "N 1s binding energy from the clean face's vacuum level, in eV", "methods_and_checks": ["Plane-wave PAW DFT in VASP 6.6.1, as the difference of total energies with and without a core hole, corrected on a surface for the hole's periodic images. Each functional takes the same structure, which r²SCAN+rVV10 in our DFT code relaxed, mostly from a learned potential's proposal. Each element's binding energies are tied to one measured line, so the functionals' agreement on their size shows little, and it's their changes between members that test them. The runs have a frozen core, and on our test molecules r²SCAN's 2p shifts of Al, Si, P and S were on average 6 to 7% larger than all-electron PySCF's, by up to 0.6 eV, and some metals' were off by as large a share or more. A small shift whose initial- and final-state parts nearly cancel can be off by a larger one. A member with unlike atoms of an element gives the sort that its note names. Unless the quantity names an element, that atom can be of another element from one member to the next, as the one that binds comes first. Outside metals each face has its own zero, its vacuum level, so a change of binding energy between faces includes that of their potentials, and spectra wouldn't show it as it stands. Members can differ in their site and coverage, and their own records have the known errors."], "members": [{"member": "Hf(NMe2)4", "note": "1s of N in Hf(NMe2)4, bonded to 2 C and Hf, and to Hf of the surface; its sort is unchecked against measurements", "r²SCAN": 402.87, "HSE06": 403.01, "PBEsol": 402.98}, {"member": "HfCp(NMe2)3", "note": "1s of N in HfCp(NMe2)3, bonded to 2 C and Hf, and to Hf of the surface; its sort is unchecked against measurements", "r²SCAN": 402.74, "HSE06": 402.86, "PBEsol": 402.86}], "agreement": {"margin": 0.1, "all methods": {"on_each_member's_sign": {"agree": 2, "disagree": 0}, "on_each_pair's_order": {"agree": 1, "disagree": 0}}, "HSE06 against r²SCAN": {"on_each_member's_sign": {"agree": 2, "disagree": 0}, "on_each_pair's_order": {"agree": 1, "disagree": 0}, "mean_difference": 0.13, "mean_absolute_difference_as_percent_of_the_mean_size": 0.0, "mean_absolute_difference_in_changes_between_members_as_percent_of_their_mean_size": 15.4}, "PBEsol against r²SCAN": {"on_each_member's_sign": {"agree": 2, "disagree": 0}, "on_each_pair's_order": {"agree": 1, "disagree": 0}, "mean_difference": 0.115, "mean_absolute_difference_as_percent_of_the_mean_size": 0.0, "mean_absolute_difference_in_changes_between_members_as_percent_of_their_mean_size": 7.7}}}]}